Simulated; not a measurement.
{"fragment": "RuCp2", "formula": "RuC10H10", "abbreviations": {"Cp": "cyclopentadienyl, C5H5"}, "face": "Ru(10-15)", "about": "Part of a network of reactions for the thermal atomic layer deposition of Ru on itself. The slab was cut from the crystal at rev-vdW-DF2's lattice (a = 2.711, c = 4.276 Å), and is 7.2 Å thick, with its lowest 50% of atoms held. It has narrow (0001) terraces, between steps of both close-packed sorts. In rev-vdW-DF2's tests of this slab with Cl, CO and an adatom, a finer k-mesh than the energies' moved an energy of adsorption by up to 0.01 eV (0.6%), a wider cell (where the site was the same) by 0.01 eV (0.6%), and more held layers by 0.13 eV (7.0%), where the percentages are of those energies' mean size.", "method": "Plane-wave PAW DFT. rev-vdW-DF2 made the structures and vibrations, from starts that learned potentials proposed, and r²SCAN+rVV10, optB88-vdW and RPBE are single points on those structures. optB88-vdW is close kin to rev-vdW-DF2, so their agreement shows little, and RPBE has no dispersion, so it binds large fragments too weakly. A star marks what is adsorbed. Each fragment is alone in its cell on a clean face, where a film that grows is crowded and rough. Energies are electronic, with no zero-point energy unless they say so. The slab is Ru100, with its lowest 50 atoms held, in a cell of 1.69 nm² by 25 Å, with a dipole correction. Its k-mesh is 2×2 shifted for structures and 2×2 shifted for energies, which are extrapolated from a Gaussian smearing of 0.2 eV. Each energy had a search for lower electronic states. rev-vdW-DF2's also tested for a magnet, and the other methods have spin only where it found one. Free molecules and solids were relaxed in rev-vdW-DF2 too, in cells and meshes of their own, and each method has one cutoff for them and the slab. Atoms count as bonded within 1.22 times the sum of their covalent radii plus 0.1 Å, and hollows of different stacking aren't told apart. Wavenumbers are with the slab held still, so by the reduced mass the stretch of a bond to one of its atoms is too low, by up to about half where that atom is much the lighter.", "search": "The learned potential PET-MAD relaxed 64 starts, which were made by bringing the free molecule down onto the face, and as that could put its centre on the slab, 48 more that were docked. It then tried 32 changes to the lowest. Another learned potential relaxed 96 more starts. DFT relaxed 2 of the proposed structures.", "known_errors": ["Against 9 binding energies of H, O and small molecules on Ru, Rh and Ir, derived from measurements, the mean absolute error was 0.33 eV (29% of the mean size) in rev-vdW-DF2, 0.49 (43%) in r²SCAN+rVV10, 0.33 (29%) in optB88-vdW and 0.29 (25%) in RPBE. In rev-vdW-DF2, all of them were too strong. RPBE's error is mostly that of NH₃ and two alkanes, which it binds too weakly or not at all. In rev-vdW-DF2, 7 differences between them of over 0.2 eV (0.61 on average) were 25% off, and 100% had the right sign. So rev-vdW-DF2 missed our pass mark (0.2 eV and 25%, with differences under 50% off and 85% right in sign). Trends between faces are barely tested. No measured case had a halogen, a precursor or a large ligand, or was on Mo or a compound.", "In all 26 whole reactions that were checked against tabulated enthalpies (of metal halides, carbonyls and RuO₄), all four methods put the way from the gaseous precursor to the film too far uphill, by a mean 1.6 to 1.9 eV a molecule (47% to 57% of the mean size). Their spread doesn't show this error, and how it's shared among the steps is unknown.", "A random 75 early fragments were searched again, about three times as hard and from another seed. In rev-vdW-DF2 that found a state over 0.1 eV lower (3% of a mean formation energy) in 6 of them, by at most 0.8 eV. The larger ones among them had had about 50 to 65 starts on PET-MAD, where later ones have 112."], "first_starts_that_became_something_else_on_PET-MAD": {"Ru(cyclo[CCHCHCHCH])(Cp)* + H*": 3, "Ru(cyclo[CCHCHCHCH])2* + 2 H*": 1}, "adsorption_energy_eV": {"reaction": "RuCp2(g) → RuCp2*", "rev-vdW-DF2": -3.41, "r²SCAN+rVV10": -3.79, "optB88-vdW": -3.29, "RPBE": -0.59, "range": "3.20 eV, 116% of their mean size (0.50 eV without RPBE)", "signs": "agree"}, "formation_energy_eV": {"reaction": "Ru(solid) + 10 CH4(g) → RuCp2* + 15 H2(g)", "rev-vdW-DF2": 8.54, "r²SCAN+rVV10": 9.55, "optB88-vdW": 8.67, "RPBE": 12.38, "range": "3.84 eV, 39% of their mean size (1.01 eV without RPBE)", "signs": "agree"}, "desorption": {"about": "Whole, by detailed balance with an ideal gas, assuming that every collision sticks with no barrier, on 15 sites a nm². It may react sooner. The adsorbate's atoms vibrate harmonically on a rigid slab, with imaginary modes and those under 50 cm⁻¹ raised to that, which understates the entropy of what is loosely bound.", "°C": [200, 300, 400], "rev-vdW-DF2_zero_point_change_on_adsorbing_eV": -0.23, "free_energy_of_adsorption_at_10_Pa_eV": {"rev-vdW-DF2": [-2.3, -2.04, -1.79], "r²SCAN+rVV10": [-2.68, -2.43, -2.17], "optB88-vdW": [-2.19, -1.93, -1.67], "RPBE": [0.51, 0.77, 1.02]}, "log10_rate_constant_per_s": {"rev-vdW-DF2": [-20.8, -14.3, -9.8], "r²SCAN+rVV10": [-24.9, -17.6, -12.6], "optB88-vdW": [-19.5, -13.3, -8.9], "RPBE": [9.2, 10.4, 11.3], "range": [34.1, 28.0, 23.9], "range_without_RPBE": [5.4, 4.3, 3.7]}}, "in_rev-vdW-DF2": {"bonded": "Ru to 5 Ru; C to 1 Ru (×6)", "bonds_to_the_slab_Å": {"Ru1–Ru(s)": [2.56, 2.58, 2.61, 2.66, 2.68], "C2–Ru(s)": [2.24], "C10–Ru(s)": [2.2], "C12–Ru(s)": [2.23], "C16–Ru(s)": [2.38], "C18–Ru(s)": [2.14], "C20–Ru(s)": [2.4]}, "own_bonds_Å": {"C2–C4": 1.43, "Ru1–C6": 2.5, "C4–C6": 1.41, "Ru1–C8": 2.24, "C6–C8": 1.45, "C2–C10": 1.47, "C8–C10": 1.46, "Ru1–C14": 2.15, "C12–C14": 1.48, "Ru1–C16": 2.4, "C14–C16": 1.48, "C16–C18": 1.5, "C12–C20": 1.46, "C18–C20": 1.5}, "bader_charge_e": -0.65, "bader_charges_e": {"Ru1": 0.27, "C2": -0.18, "C4": -0.03, "C6": -0.1, "C8": -0.12, "C10": -0.14, "C12": -0.12, "C14": -0.12, "C16": -0.18, "C18": -0.16, "C20": -0.17}, "work_function_eV": {"clean": 4.87, "with_it": 4.28}, "d_band_centre_of_the_bonded_atoms_when_clean_eV": -1.43, "largest_move_of_a_slab_atom_Å": 0.12, "wavenumbers_cm-1": "69 89 99 124 136 153 155 166 187 198 230 268 302 315 330 441 548 560 572 688 694 712 716 732 745 751 759 775 806 842 848 861 867 901 914 934 940 962 999 1008 1029 1038 1060 1148 1189 1205 1221 1269 1274 1286 1292 1366 1372 2755 2760 2889 3002 3009 3022 3063 3076 3105 3119", "structure_Å": "Ru1 0.00 0.00 0.62; C2 -0.17 3.43 1.79; H3 -0.09 4.53 2.02; C4 -1.40 2.72 1.99; H5 -2.40 3.13 1.85; C6 -1.11 1.40 2.37; H7 -1.86 0.67 2.67; C8 0.33 1.24 2.47; H9 0.81 0.57 3.18; C10 0.93 2.51 2.08; H11 1.89 2.85 2.47; C12 -0.19 -3.07 1.44; H13 -0.92 -3.66 2.00; C14 0.12 -1.71 1.92; H15 -0.35 -1.39 2.86; C16 1.56 -1.47 1.70; H17 2.14 -0.91 2.45; C18 2.17 -2.74 1.19; H19 2.93 -3.18 1.89; C20 1.03 -3.69 0.95; H21 1.21 -4.75 1.18; Ru(s) -0.74 1.18 -1.52; Ru(s) 0.58 -1.27 -1.55; Ru(s) -2.05 -1.13 -0.70; Ru(s) 1.25 2.24 -0.08; Ru(s) 2.50 -0.24 -0.11; Ru(s) -0.01 4.59 -0.11; Ru(s) -0.71 -3.49 -0.68; Ru(s) 3.83 -2.52 -0.15"}, "doubts": ["Some of these results are doubtful; see the notes after them."], "notes_on_the_results": {"doubts": ["In DFT 1 of its 2 starts didn't stay whole, and the lowest of those became Ru(Cp)* + (Cp)*, so this minimum may be a high and short-lived one, whose energy is no guide to how strongly the face binds it."]}, "run_times": ["a search for a fragment's poses with the learned potential PET-MAD (121 atoms): 1,152 s on 16 vCPUs (AMD EPYC).", "relaxations with a learned potential, and not DFT (121 atoms): 26 s on one shared H100.", "rev-vdW-DF2 relaxation of a slab, 3 runs (100 to 121 atoms): 60 to 2,345 s each on 16 vCPUs (AMD EPYC, Intel Xeon).", "rev-vdW-DF2 single point on a slab, with a search for lower electronic states, 3 runs (100 to 121 atoms): 44 to 722 s each on 16 vCPUs (AMD EPYC).", "r²SCAN+rVV10 single point on a slab, with a search for lower electronic states, 2 runs (100 to 121 atoms): 226 to 318 s each on 16 vCPUs (AMD EPYC).", "optB88-vdW single point on a slab, with a search for lower electronic states, 2 runs (100 to 121 atoms): 54 to 106 s each on 16 vCPUs (AMD EPYC).", "RPBE single point on a slab, with a search for lower electronic states, 2 runs (100 to 121 atoms): 59 to 226 s each on 16 vCPUs (Intel Xeon).", "rev-vdW-DF2 force constants of an adsorbate by finite differences in the DFT code, 4 runs (121 atoms): 1,115 to 3,386 s each on 16 vCPUs (AMD EPYC, Intel Xeon)."]}